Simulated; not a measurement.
{"formula": "Cs4AlSbCl12", "space_group": "P4/mmm", "property": "spin–orbit splittings at the band edges", "method": {"name": "r²SCAN with spin–orbit coupling", "program": "dft", "known_error": "In our tests on 11 semiconductors with no atom heavier than tellurium, r²SCAN's split-off energies were typically 5% under the measured ones (in Carrier and Wei, arXiv:cond-mat/0403409), while its gaps are usually too narrow, and its spin splittings have had only one test against measurement (Sakano et al., arXiv:1205.3005)."}, "notes": ["The bands, and so the gap, were made self-consistent with spin–orbit coupling, with no atom moved.", "The crystal has an inversion, which with time reversal keeps every level twofold, so no band's spins are split."], "caution": "Some of these results are doubtful; see the notes after them.", "structure": {"cell": {"a": 7.223, "c": 10.157}, "sites": [["Cs", "4i", 0, 0.5, 0.2282], ["Al", "1a", 0, 0, 0], ["Sb", "1d", 0.5, 0.5, 0.5], ["Cl", "2g", 0, 0, 0.2325], ["Cl", "2h", 0.5, 0.5, 0.2643], ["Cl", "4j", 0.2296, 0.2296, 0], ["Cl", "4k", 0.2654, 0.2654, 0.5]], "relaxed_in": "r²SCAN+rVV10", "starting_structure": "a guess, made by putting other elements into another crystal's structure, and relaxing or resizing it with learned potentials"}, "values": {"r²SCAN_gap_without_the_coupling_eV": 0.96, "r²SCAN_gap_with_the_coupling_eV": 0.96, "valence_top_at": "Γ", "conduction_bottom_at": "Γ", "valence_spin_splitting_meV": 0, "valence_spin_splitting_coefficient_α_eV_Å": 0, "conduction_spin_splitting_meV": 0, "conduction_spin_splitting_coefficient_α_eV_Å": 0}, "ground_state": {"method": "r²SCAN+rVV10", "program": "dft", "energy_above_hull_meV_per_atom": 0, "magnetic_order": "none"}, "notes_on_the_results": {"notes": ["Without the coupling, the valence edge at Γ has three levels within 136 meV. With it, the second pair of levels there lies 114 meV lower than the first, and the third 171 meV lower. The closest fit to one threefold level has a split-off energy of 73 meV. That doesn't count as a value, since without the coupling another level lies only 157 meV beyond them, and may be among those pairs.", "Without the coupling, the conduction edge isn't a threefold level that lies clear of the other bands, so it gets no split-off energy.", "The remaining notes are on the crystal's structure and ground state.", "At its size, the gap in r²SCAN+rVV10 is typically 20 to 40% too narrow, by our tests, and can be under half the real one."]}, "run_times": {"this_property": ["r²SCAN single point, 2 runs (18 atoms): 11 s (36 k-points) and 26 s (72 k-points) on 4 vCPUs (Intel Xeon).", "r²SCAN single point with band energies, 2 runs (18 atoms, 72 k-points): 5 s (bands at 13 k-points) and 14 s (bands at 45 k-points) on 16 vCPUs.", "r²SCAN single point with band energies (18 atoms, 72 k-points, bands at 5 k-points): 21 s on 4 vCPUs (Intel Xeon).", "r²SCAN+SOC single point with band energies (18 atoms, 36 k-points, with a search for the band edges over many further k-points): 10 s on 16 vCPUs (AMD EPYC).", "Together these used 12 vCPU-minutes."]}}